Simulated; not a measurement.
{"molecule": "RuEt(CO)", "what": "How carbonyl(ethyl)ruthenium ionises, takes up an electron and breaks into ions, in the gas", "formula": "C3H5ORu", "ligands": {"Et": "ethyl", "CO": "carbonyl"}, "about": "Each species is calculated as one molecule in vacuum, in its lowest form found. Molecules are chosen to fill series, and some have never been made.", "note": "RuEt(CO) has 1 further Ru–H contact at a bonding distance (1.97 Å).", "series": ["The ions of Ru(CO)X, in the gas", "The ions of RuEt(CO)ₙ, in the gas", "Ions by the loss of X from Ru(CO)X, in the gas", "Ions by the loss of Et from RuEt(CO)ₙ, in the gas", "Ions by the loss of CO from Ru(CO)X, in the gas"], "method": {"program": "PySCF 2.15.1, with density fitting. Our own code converges most of its orbitals, by direct minimisation, moves the atoms, and does some of its sums in a faster order.", "structures": "Relaxed in ωB97X-D3(BJ) and def2-TZVP (def2-SVP on C and H past 12 atoms), with core potentials beyond Kr, and with diffuse s and p functions for an anion. Differences of its forces gave the harmonic vibrations. Hirshfeld's charges and spins rest on spherical, spin-restricted Hartree–Fock atoms in their ground configurations, with fractional fillings.", "search": "A neutral's shapes, conformers and spins were searched with the learned potential OrbMol-v2, and then with DFT. Each ion was relaxed in its likely spins, first in def2-SVP, from the neutral's structure, from forms that the potential proposed and, with up to 8 atoms, from stretched and bent ones. It's the lowest form that any start reached, even if its bonds changed. Other isomers weren't searched for, and may lie lower.", "energies": "Differences of single points on those structures, with all electrons and scalar relativity (X2C), in x2c-TZVPPall with diffuse s, p and d functions (on H, x2c-TZVPall with a diffuse s). Each electronic state is the lowest found in ωB97X-D3(BJ), and the other methods start from it. Open shells are unrestricted, and so is a singlet where that was found to lower it. The main method is ωB97M-V, whose VV10 term is added after convergence, and B2GP-PLYP is a double hybrid. Each species has the spin that is lowest in ωB97M-V, unless all three other functionals put another lower. PBE0, and r²SCAN more so, tend to spread a hole or an extra electron too widely, which makes such ions too stable. An anion counts only if it holds its electron, in ωB97M-V and at its own structure, since the energy of one that doesn't depends on the basis.", "CCSD(T)": "On BHandHLYP's determinant of the same state, in x2c-QZVPPall with diffuse s to f functions (on H, x2c-TZVPPall with diffuse s and p). The empty orbitals are cut to the natural ones with fillings over about 10⁻⁴, and MP2 adds the rest. The valence is correlated, with the outer core of groups 1 to 12 and the filled d shell of groups 13 and 14. It isn't extrapolated to a complete basis.", "shared_terms": "Every method's value includes the same spin–orbit shift, from two-component X2C with Boettger's screening, in a split-valence basis, with 30% exact and 70% non-collinear Slater exchange, whose spin part is scaled where a transition metal's spin would otherwise change. In tests that scaling itself lowered a state by up to 0.14 eV (2% of an ionisation energy), and which states had it isn't recorded. The shift can also miss much of a degenerate level's lowering, which matters most in small radicals of heavy metals. Adiabatic values and thresholds are for 0 K, with the same unscaled zero-point energies. Vertical ones have none. An affinity is positive where the anion lies below the neutral.", "neutrals_whose_search_was_refined_in_PBE0-D3(BJ)_in_dft": ["C2H5", "CO"]}, "checks_against_measurements": ["On 24 measured vertical ionisation energies of transition metals' compounds (d⁰ and d¹⁰ halides and oxides, metallocenes and two carbonyls), ωB97M-V is off by a mean of 0.22 eV (2.3%), which passes the limit of 5% that was set beforehand, as do its trends. It had no case like this one, so this counts as unchecked.", "On 23 measured adiabatic ionisation energies of transition metals' compounds (small oxides, carbonyls, Cp compounds and three monofluorides), ωB97M-V is off by a mean of 0.22 eV (2.9%), which passes the limit of 5% that was set beforehand, as do its trends. It had no case like this one, so this counts as unchecked.", "On 36 measured adiabatic electron affinities of transition metals' compounds (mostly oxides and carbonyls, with only two halides), ωB97M-V is off by a mean of 0.20 eV (9.8%), which passes the limit of 12% that was set beforehand, as do its trends. It had no case like this one, so this counts as unchecked.", "On 14 measured vertical detachment energies (two thirds of them of metal halides' closed-shell anions), ωB97M-V is off by a mean of 0.13 eV (2.7%), but that is too few to judge. It gave no value for 1 more. Its mean signed error is -2.0%, and its largest is 0.22 eV. Its differences between related molecules are 17% off, and 5 of the 5 that are clearly not zero have the right sign. The other methods' mean errors are PBE0-D3(BJ) 11.1% on 14, r²SCAN-D4 15.0% on 14, B2GP-PLYP-D3(BJ) 5.4% on 14, CCSD(T) 1.2% on 14.", "On 16 measured thresholds of dissociative ionisation (of halomethanes, three hydrides and three carbonyls), ωB97M-V is off by a mean of 0.25 eV (2.1%), which passes the limit of 3% that was set beforehand, as do its trends. It had no case like this one, so this counts as unchecked.", "Vertical affinities and the other thresholds have no check of their own."], "check_of_the_search": "120 of these molecules, of up to 25 atoms, were drawn at random and calculated again from other starts, with twice the search. Of 63 main-group ones, 59 kept their ionisation energies and adiabatic affinity within 0.05 eV (about 0.5% of an ionisation energy), and in 1 a value changed by over 0.2 eV or only one search found the ion. Of 57 with a transition metal, 54 kept their ionisation energies and adiabatic affinity within 0.05 eV (about 0.5% of an ionisation energy), and in none a value changed by over 0.2 eV or only one search found the ion.", "check_in_a_second_code": "Psi4 1.11 repeated ωB97M-V's single points for 56 small molecules drawn at random, from its own first guess and with no search for the electronic state. Of 99 adiabatic ionisation energies and affinities, 88 agree within 0.02 eV (about 0.2% of an ionisation energy, or 1% of an affinity), and 9 differ by over 0.1 eV. In 8 of those Psi4's total energies are the higher, as they would be if it stopped in a higher state. The median difference is 0.3 meV. ", "doubts": ["Some of these results are doubtful; see the notes after them."], "ionisation": {"vertical_ionisation_energy": {"eV": {"ωB97M-V": 7.26, "PBE0-D3(BJ)": 7.27, "r²SCAN-D4": 7.32, "B2GP-PLYP-D3(BJ)": 7.43, "CCSD(T)": 7.34}, "agreement": "They agree on its sign, and span 0.17 eV (2% of ωB97M-V's).", "of_which_eV": {"spin–orbit": 0.01}}, "adiabatic_ionisation_energy": {"the_ion_is": "rearranged", "eV": {"ωB97M-V": 6.94, "PBE0-D3(BJ)": 7.03, "r²SCAN-D4": 6.94, "B2GP-PLYP-D3(BJ)": 6.98, "CCSD(T)": 6.9}, "agreement": "They agree on its sign, and span 0.13 eV (2% of ωB97M-V's).", "of_which_eV": {"zero-point": -0.01, "spin–orbit": 0.02}}, "the_ion's_relaxation_from_the_neutral's_structure_in_ωB97M-V_eV": -0.33, "the_orbital_that_is_emptied_in_ωB97M-V": {"percent_on": {"Ru 4d": 96}, "rms_radius_Å": 1.1, "without_that_electron_it_is_a": "triplet"}, "notes": ["RuEt(CO)⁺ has 1 stretched or broken C–H bond (2.14 Å).", "A spectrum is unlikely to show the adiabatic value, since that form is so unlike the neutral, and a barrier may lie between them."]}, "attachment": {"vertical_electron_affinity": {"eV": {"ωB97M-V": 0.61, "PBE0-D3(BJ)": 0.66, "r²SCAN-D4": 0.82, "B2GP-PLYP-D3(BJ)": 1.19, "CCSD(T)": 1.05}, "agreement": "They agree on its sign, and span 0.58 eV (95% of ωB97M-V's).", "of_which_eV": {"spin–orbit": 0.0}}, "adiabatic_electron_affinity": {"eV": {"ωB97M-V": 0.69, "PBE0-D3(BJ)": 0.76, "r²SCAN-D4": 0.94, "B2GP-PLYP-D3(BJ)": 1.29, "CCSD(T)": 1.16}, "agreement": "They agree on its sign, and span 0.60 eV (87% of ωB97M-V's).", "of_which_eV": {"zero-point": 0.04, "spin–orbit": -0.01}}, "anion's_vertical_detachment_energy": {"eV": {"ωB97M-V": 0.75, "PBE0-D3(BJ)": 0.78, "r²SCAN-D4": 0.93, "B2GP-PLYP-D3(BJ)": 1.29, "CCSD(T)": 1.16}, "agreement": "They agree on its sign, and span 0.54 eV (72% of ωB97M-V's).", "of_which_eV": {"spin–orbit": 0.0}}, "the_ion's_relaxation_from_the_neutral's_structure_in_ωB97M-V_eV": -0.05, "the_extra_electron's_orbital_in_the_relaxed_anion_in_ωB97M-V": {"percent_on": {"Ru 4d": 62, "Ru 5s": 34}, "rms_radius_Å": 1.7, "without_that_electron_it_is_a": "doublet"}}, "breaking": {"a_threshold_is": "The least energy that an electron has to bring, for two parts at rest in their lowest forms. An ion can appear later than that, since no barrier or rate of breaking is calculated, and attachment happens only at the molecule's resonances, which aren't calculated either. A negative threshold means that the step gives out energy. To break a bond into neutrals or an ion pair, an electron usually has to excite the molecule first, which can take several eV more than the energy given. Only the breaks that are listed were calculated, and another, such as one within a ligand or the loss of H2 or HX, may need less.", "breaks": [{"parts": [{"species": "Ru(CO)", "name": "carbonylruthenium", "spins": {"Ru(CO)": "triplet", "Ru(CO)⁺": "quartet", "Ru(CO)⁻": "doublet"}, "in_ωB97M-V_eV": {"adiabatic ionisation energy": 7.4, "adiabatic electron affinity": 0.92}}, {"species": "C2H5", "name": "ethyl radical", "spins": {"C2H5": "doublet", "C2H5⁺": "singlet", "C2H5⁻": "singlet"}, "in_ωB97M-V_eV": {"adiabatic ionisation energy": 7.99, "adiabatic electron affinity": -0.24}}], "thresholds": [{"bond dissociation energy at 0 K": "RuEt(CO) → Ru(CO) + C2H5", "eV": {"ωB97M-V": 2.41, "PBE0-D3(BJ)": 2.38, "r²SCAN-D4": 2.37, "B2GP-PLYP-D3(BJ)": 2.51, "CCSD(T)": 2.57}, "agreement": "They agree on its sign, and span 0.20 eV (8% of ωB97M-V's).", "of_which_eV": {"zero-point": -0.15, "spin–orbit": -0.01}}, {"dissociative ionisation": "e⁻ + RuEt(CO) → Ru(CO)⁺ + C2H5 + 2 e⁻", "eV": {"ωB97M-V": 9.81, "PBE0-D3(BJ)": 9.97, "r²SCAN-D4": 10.16, "B2GP-PLYP-D3(BJ)": 10.19, "CCSD(T)": 10.1}, "agreement": "They agree on its sign, and span 0.38 eV (4% of ωB97M-V's).", "of_which_eV": {"zero-point": -0.15, "spin–orbit": 0.0}, "dissociation_energy_of_RuEt(CO)⁺_into_these_in_ωB97M-V_eV": 2.87}, {"dissociative ionisation": "e⁻ + RuEt(CO) → Ru(CO) + C2H5⁺ + 2 e⁻", "eV": {"ωB97M-V": 10.41, "PBE0-D3(BJ)": 10.55, "r²SCAN-D4": 10.66, "B2GP-PLYP-D3(BJ)": 10.6, "CCSD(T)": 10.66}, "agreement": "They agree on its sign, and span 0.25 eV (2% of ωB97M-V's).", "of_which_eV": {"zero-point": -0.11, "spin–orbit": -0.01}, "dissociation_energy_of_RuEt(CO)⁺_into_these_in_ωB97M-V_eV": 3.47}, {"dissociative attachment": "e⁻ + RuEt(CO) → Ru(CO)⁻ + C2H5", "eV": {"ωB97M-V": 1.5, "PBE0-D3(BJ)": 1.35, "r²SCAN-D4": 1.17, "B2GP-PLYP-D3(BJ)": 1.44, "CCSD(T)": 1.24}, "agreement": "They agree on its sign, and span 0.33 eV (22% of ωB97M-V's).", "of_which_eV": {"zero-point": -0.15, "spin–orbit": -0.02}, "dissociation_energy_of_RuEt(CO)⁻_into_these_in_ωB97M-V_eV": 2.19}, {"dissociative attachment": "e⁻ + RuEt(CO) → Ru(CO) + C2H5⁻", "eV": {"ωB97M-V": 2.66, "PBE0-D3(BJ)": 2.77, "r²SCAN-D4": 2.81, "B2GP-PLYP-D3(BJ)": 2.85, "CCSD(T)": 2.79}, "agreement": "They agree on its sign, and span 0.19 eV (7% of ωB97M-V's).", "of_which_eV": {"zero-point": -0.19, "spin–orbit": -0.01}, "dissociation_energy_of_RuEt(CO)⁻_into_these_in_ωB97M-V_eV": 3.35}, {"ion pair": "e⁻ + RuEt(CO) → Ru(CO)⁻ + C2H5⁺ + e⁻", "eV": {"ωB97M-V": 9.49, "PBE0-D3(BJ)": 9.52, "r²SCAN-D4": 9.46, "B2GP-PLYP-D3(BJ)": 9.53, "CCSD(T)": 9.33}, "agreement": "They agree on its sign, and span 0.20 eV (2% of ωB97M-V's).", "of_which_eV": {"zero-point": -0.12, "spin–orbit": -0.02}}]}, {"parts": [{"species": "RuEt", "name": "ethylruthenium", "spins": {"RuEt": "quartet", "RuEt⁺": "triplet", "RuEt⁻": "triplet"}, "in_ωB97M-V_eV": {"adiabatic ionisation energy, to RuEt⁺ (rearranged)": 6.53, "adiabatic electron affinity": 0.68}, "notes": ["RuEt⁺ has 1 new Ru–C contact at a bonding distance (2.28 Å) and 1 new Ru–H contact at a bonding distance (1.75 Å).", "In the search's def2-SVP, the lowest form with the neutral's bonds is a quintet 0.7 eV higher, which may not be a minimum."]}, {"species": "CO", "name": "carbon monoxide", "spins": {"CO": "singlet", "CO⁺": "doublet"}, "in_ωB97M-V_eV": {"adiabatic ionisation energy": 14.21}, "notes": ["No form of CO⁻ was found that holds its electron and lies less than 1 eV above CO, in ωB97X-D3(BJ) and without zero-point energy."]}], "thresholds": [{"bond dissociation energy at 0 K": "RuEt(CO) → RuEt + CO", "eV": {"ωB97M-V": 2.17, "PBE0-D3(BJ)": 2.45, "r²SCAN-D4": 2.7, "B2GP-PLYP-D3(BJ)": 2.59, "CCSD(T)": 2.38}, "agreement": "They agree on its sign, and span 0.53 eV (24% of ωB97M-V's).", "of_which_eV": {"zero-point": -0.11, "spin–orbit": -0.01}}, {"dissociative ionisation": "e⁻ + RuEt(CO) → RuEt⁺ (rearranged) + CO + 2 e⁻", "eV": {"ωB97M-V": 8.71, "PBE0-D3(BJ)": 9.15, "r²SCAN-D4": 9.45, "B2GP-PLYP-D3(BJ)": 9.31, "CCSD(T)": 9.08}, "agreement": "They agree on its sign, and span 0.74 eV (8% of ωB97M-V's).", "of_which_eV": {"zero-point": -0.12, "spin–orbit": -0.01}, "dissociation_energy_of_RuEt(CO)⁺_into_these_in_ωB97M-V_eV": 1.77}, {"dissociative ionisation": "e⁻ + RuEt(CO) → RuEt + CO⁺ + 2 e⁻", "eV": {"ωB97M-V": 16.39, "PBE0-D3(BJ)": 16.43, "r²SCAN-D4": 16.53, "B2GP-PLYP-D3(BJ)": 16.62, "CCSD(T)": 16.38}, "agreement": "They agree on its sign, and span 0.24 eV (1% of ωB97M-V's).", "of_which_eV": {"zero-point": -0.11, "spin–orbit": -0.01}, "dissociation_energy_of_RuEt(CO)⁺_into_these_in_ωB97M-V_eV": 9.45}, {"dissociative attachment": "e⁻ + RuEt(CO) → RuEt⁻ + CO", "eV": {"ωB97M-V": 1.49, "PBE0-D3(BJ)": 1.84, "r²SCAN-D4": 1.97, "B2GP-PLYP-D3(BJ)": 2.03, "CCSD(T)": 1.56}, "agreement": "They agree on its sign, and span 0.54 eV (36% of ωB97M-V's).", "of_which_eV": {"zero-point": -0.13, "spin–orbit": -0.02}, "dissociation_energy_of_RuEt(CO)⁻_into_these_in_ωB97M-V_eV": 2.18}, {"ion pair": "e⁻ + RuEt(CO) → RuEt⁻ + CO⁺ + e⁻", "eV": {"ωB97M-V": 15.71, "PBE0-D3(BJ)": 15.82, "r²SCAN-D4": 15.81, "B2GP-PLYP-D3(BJ)": 16.05, "CCSD(T)": 15.56}, "agreement": "They agree on its sign, and span 0.49 eV (3% of ωB97M-V's).", "of_which_eV": {"zero-point": -0.13, "spin–orbit": -0.02}}]}], "notes": ["In ωB97M-V the lowest dissociative ionisation here is e⁻ + RuEt(CO) → RuEt⁺ (rearranged) + CO + 2 e⁻, at 8.71 eV. It's the lowest in the other methods too.", "Of the thresholds given, the lowest whose ion keeps its own bonds is e⁻ + RuEt(CO) → Ru(CO)⁺ + C2H5 + 2 e⁻, at 9.81 eV.", "In ωB97M-V the lowest dissociative attachment here is e⁻ + RuEt(CO) → RuEt⁻ + CO, at 1.49 eV. Another is lower in PBE0-D3(BJ), r²SCAN-D4, B2GP-PLYP-D3(BJ) and CCSD(T)."]}, "structures": [{"species": "RuEt(CO)", "spin": "doublet", "⟨S²⟩_in_ωB97M-V": 0.76, "spins_relaxed": ["doublet", "quartet"], "starts_relaxed": {"by the learned potential": 46, "by DFT": 3}, "in_ωB97X-D3(BJ)": {"parts": [{"part": "Ru", "count": 1, "Hirshfeld_charge_e": 0.27, "Hirshfeld_spin": 0.99}, {"part": "Et", "count": 1, "distances_Å": {"Ru–C": 2.004}, "Hirshfeld_charge_e": -0.09, "Hirshfeld_spin": 0.01}, {"part": "CO", "count": 1, "distances_Å": {"Ru–C": 1.825}, "Hirshfeld_charge_e": -0.18, "Hirshfeld_spin": 0.0}], "angles_degrees": {"C–Ru–C": [100]}, "zero_point_energy_eV": 1.978, "atoms_Å": "Ru 0.000 0.000 0.000; C 1.468 1.391 -1.263; C -0.035 1.401 -1.433; H 1.889 2.326 -0.894; H 2.022 1.057 -2.140; H 1.808 0.637 -0.459; H -0.508 2.347 -1.169; H -0.375 1.073 -2.416; C -1.785 -0.343 0.158; O -2.927 -0.496 0.191"}}, {"species": "RuEt(CO)⁺", "spin": "singlet", "spins_relaxed": ["singlet", "triplet", "quintet"], "electronic_energies_of_other_low_spins_over_this_one_eV": {"triplet": {"ωB97M-V": 0.1, "PBE0-D3(BJ)": 0.08, "r²SCAN-D4": 0.27, "B2GP-PLYP-D3(BJ)": 0.32}}, "starts_relaxed": {"by the learned potential": 60, "by DFT": 6}, "in_ωB97X-D3(BJ)": {"parts": [{"part": "Ru", "count": 1, "Hirshfeld_charge_e": 0.67}, {"part": "Et", "count": 1, "distances_Å": {"Ru–C": 2.112}, "Hirshfeld_charge_e": 0.23}, {"part": "CO", "count": 1, "distances_Å": {"Ru–C": 1.824}, "Hirshfeld_charge_e": 0.1}], "angles_degrees": {"C–Ru–C": [91]}, "zero_point_energy_eV": 1.971, "atoms_Å": "Ru 0.000 0.000 0.000; C -0.383 1.265 1.679; C -1.080 1.726 0.559; H 0.966 -0.308 1.138; H -0.876 0.635 2.417; H 0.499 1.782 2.037; H -0.756 2.615 0.031; H -2.128 1.460 0.422; C 1.379 1.025 -0.614; O 2.231 1.690 -0.944"}}, {"species": "RuEt(CO)⁻", "spin": "singlet", "spins_relaxed": ["singlet", "triplet", "quintet"], "electronic_energies_of_other_low_spins_over_this_one_eV": {"triplet": {"ωB97M-V": 0.0, "PBE0-D3(BJ)": 0.02, "r²SCAN-D4": 0.18, "B2GP-PLYP-D3(BJ)": 0.51}}, "starts_relaxed": {"by the learned potential": 42, "by DFT": 6}, "in_ωB97X-D3(BJ)": {"parts": [{"part": "Ru", "count": 1, "Hirshfeld_charge_e": -0.22}, {"part": "Et", "count": 1, "distances_Å": {"Ru–C": 2.013}, "Hirshfeld_charge_e": -0.34}, {"part": "CO", "count": 1, "distances_Å": {"Ru–C": 1.775}, "Hirshfeld_charge_e": -0.44}], "angles_degrees": {"C–Ru–C": [101]}, "zero_point_energy_eV": 1.94, "atoms_Å": "Ru 0.000 0.000 0.000; C 1.477 1.391 -1.260; C -0.032 1.411 -1.435; H 1.905 2.328 -0.895; H 2.032 1.064 -2.143; H 1.819 0.638 -0.463; H -0.481 2.378 -1.184; H -0.353 1.107 -2.436; C -1.731 -0.349 0.180; O -2.903 -0.472 0.186"}}], "notes_on_the_results": {"doubts": ["ωB97M-V is 0.47 eV from CCSD(T) for the adiabatic electron affinity (and over 0.35 eV for the anion's vertical detachment energy, the vertical electron affinity and 1 threshold), so the main value is unsure.", "CCSD(T) is unsure, since its triples move it by 0.70 eV for e⁻ + RuEt(CO) → Ru(CO)⁺ + C2H5 + 2 e⁻.", "The triplet of RuEt(CO)⁺ lies too close to its singlet to be sure of its spin.", "The triplet of RuEt(CO)⁻ lies too close to its singlet to be sure of its spin.", "In the reference determinant of CCSD(T), Ru(CO)⁻ is a mixture of spins (⟨S²⟩ is 1.14, against 0.75 for a pure doublet), which makes CCSD(T) and B2GP-PLYP-D3(BJ) less sure.", "One start of RuEt rearranged or fell apart, and ended 0.5 eV lower in the search's def2-SVP. The values are for the intact form.", "In ωB97M-V, RuEt⁻ is a mixture of spins (⟨S²⟩ is 2.23, against 2.00 for a pure triplet), and no energy is corrected for that."]}, "run_times": ["search over shapes, conformers and spins, with the learned potential OrbMol-v2, 3 runs (3 to 10 atoms): 12 to 83 s each on 4 vCPUs (AMD EPYC, Intel Xeon).", "ωB97X-D3(BJ) relaxations of a neutral species, with its vibrations, and its single points in four functionals and with spin–orbit coupling, and its ions at that structure, its Hartree–Fock orbitals and its dipole in small fields, in PySCF, 5 runs (2 to 10 atoms): 21 to 1,900 s each on 4 vCPUs (AMD EPYC, Intel Xeon).", "CCSD(T) in a quadruple-zeta basis, in PySCF, 6 runs (10 atoms): 216 to 1,687 s each on 16 vCPUs (AMD EPYC, Intel Xeon).", "search over the ions' shapes, conformers and spins, with the learned potential OrbMol-v2, 4 runs (3 to 10 atoms): 22 to 93 s each on 4 vCPUs (AMD EPYC).", "ωB97X-D3(BJ) relaxations of a cation, with its vibrations, and its single points in four functionals and with spin–orbit coupling, in PySCF, 5 runs (2 to 10 atoms): 26 to 1,791 s each on 4 vCPUs (AMD EPYC, Intel Xeon).", "ωB97X-D3(BJ) relaxations of an anion, with its vibrations, and its single points in four functionals and with spin–orbit coupling, in PySCF, 4 runs (3 to 10 atoms): 101 to 2,653 s each on 4 vCPUs (AMD EPYC, Intel Xeon).", "CCSD(T) in a quadruple-zeta basis, in PySCF, 9 runs (3 to 8 atoms): 122 to 674 s each on 8 vCPUs (AMD EPYC, Intel Xeon).", "CCSD(T) in a quadruple-zeta basis, in PySCF, 5 runs (2 to 7 atoms): 7 to 39 s each on 4 vCPUs (AMD EPYC).", "ωB97X-D3(BJ) relaxations of an anion, in PySCF (2 atoms): 14 s on 4 vCPUs (AMD EPYC)."]}